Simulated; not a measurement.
{"title": "Diffusion of Cr through RuTi, by Ti vacancies", "series": ["Cr in intermetallic compounds, on a host atom's site", "Guests in RuTi, on the Ti site"], "method": "Plane-wave PAW DFT in our DFT code, in a neutral periodic cell of the ideal crystal, of fixed size, at 0 K, with no zero-point energy or spin–orbit coupling. The learned potential PET-OMat-S 1.0 proposed starting structures, and gives none of the values. r²SCAN relaxed them with quicker settings: a 2×2×2 k-mesh, a smearing of 0.2 eV, coarser grids, larger cores for a host's late metals, and plane waves that fade out around 390 eV. r²SCAN's energies are single points at those structures, on a 5×5×5 mesh (interpolated from a coarser one) with that cutoff at 510 eV and a search for lower electronic and magnetic states, and are extrapolated from a smearing of 0.1 eV to none. PBEsol, RPBE and optB86b-vdW gave single points on the coarse mesh, with spin only where r²SCAN has moments and with those structures stretched to each one's own lattice, and take r²SCAN's correction for the mesh.", "search": "The potential found 14 forms and tried 57 paths between them. r²SCAN then made 14 relaxations, screened the saddles that could matter by single points, and made 6 climbing-image elastic bands, from bent starts. No saddle's vibrations were calculated. The search allows one vacancy, within 5.6 Å of the guest, and at most one host atom on a wrong site, so it leaves out clusters of vacancies. This is diffusion through the perfect lattice, while in a real film grain boundaries are often much faster.", "definitions": "The migration barrier is the highest saddle of the lowest path found on which the guest can travel without end, over the defect's lowest form. The pair has to travel as a whole, so the vacancy must also get round the guest, or leave it and come back. A binding energy is positive where the two attract. The activation energies are the highest saddle over the lone guest on its site, with and without the cost of making the vacancy, and hold at low temperature while few guests are paired. But where a vacancy costs less than the binding energy, most guests on these sites are paired in equilibrium, so the one with equilibrium vacancies counts from the pair, and equals the migration barrier. Clusters aren't allowed for. A guest that prefers another sort of site has to pay that difference too. A removed host atom goes to a reservoir at either of two limits. Each is where the host meets that pure element (hexagonal close-packed Ru; hexagonal close-packed Ti) or, if that comes first, where the other element's vacancies cost nothing. Each method has its own limits, which are named as in r²SCAN. These are outer bounds, which ignore antisites, the host's other compounds and any that the guest would form. A relaxation volume is by how much the defect would swell a free crystal, and directions are on the conventional cell's three axes.", "known_errors": "Against measurements, the main method's activation energies with equilibrium vacancies, taken at a pure element's chemical potential or midway between the two and not at these records' narrower limits, were 51% off on average (2.25 eV, and at worst 101% too high, for Mo in MoSi₂) for 10 cases in TiC, ZrC, NbC, NiAl, MoSi₂, TiSi₂, CoSi₂ and TiN, and 9 were too high. That misses our mark for the values. The other functionals erred alike. The cell's size and the search's limits explain a part. The rest, which wasn't tested, is probably that real samples are off stoichiometry, and diffuse by clusters of defects or along boundaries. So diffusion in a real film may be many decades faster. The barrier wasn't checked apart from the other terms. In tests, a final mesh 1.6 times as dense moved 9 barriers by 0.01 eV on average (0.4% of their size, and 0.03 eV at most), and 21 vacancies' formation energies by 0.03 eV on average (1.4% of their size, and 0.13 eV at most). Cells of twice the size moved 14 barriers by 0.09 eV on average (3.0% of their size, and 0.39 eV at most), and 12 vacancies' formation energies by 0.07 eV on average (2.3% of their size, and 0.29 eV at most). VASP in our DFT code's place moved 7 barriers by 0.01 eV on average (0.3% of their size, and 0.02 eV at most), and 4 vacancies' formation energies by 0.01 eV on average (0.3% of their size, and 0.02 eV at most). The search can miss a lower path or form. Of 53 routes that a test searched again, twice as hard and with other potentials, 4 ended with a saddle or a resting form over 0.1 eV lower, and 2 with one that much higher, by up to 23% of the barrier. Binding energies are less sure in proportion. The denser mesh moved 7 of them by 0.03 eV on average (9% of their size, and 0.06 eV at most), and the larger cells moved 10 by 0.04 eV (10%, and 0.14 eV at most).", "doubts": ["Some of these results are doubtful; see the notes after them."], "host": {"name": "RuTi", "structure": "CsCl type", "space_group": "Pm-3m (221)", "r²SCAN lattice constants, Å": [3.066, 3.066, 3.066], "r²SCAN bulk modulus, GPa": 229, "supercell": "108 sites, at least 13.01 Å from their images", "formation energy, eV per atom": {"r²SCAN": -0.85, "PBEsol": -0.75, "RPBE": -0.74, "optB86b-vdW": -0.76}, "r²SCAN mean Bader charges, e": {"Ru": -1.45, "Ti": 1.45}, "r²SCAN chemical potentials, in eV from the pure elements'": {"Ru-rich": {"Ru": 0.0, "Ti": -1.7}, "Ti-rich": {"Ru": -1.7, "Ti": 0.0}}}, "values": {"migration barrier, eV": {"r²SCAN": 2.67, "PBEsol": 2.76, "RPBE": 2.48, "optB86b-vdW": 2.62}, "vacancy's formation energy, eV": {"against pure Ti": {"r²SCAN": 3.86, "PBEsol": 3.66, "RPBE": 3.38, "optB86b-vdW": 3.44}, "Ru-rich": {"r²SCAN": 2.16, "PBEsol": 2.15, "RPBE": 1.9, "optB86b-vdW": 1.91}, "Ti-rich": {"r²SCAN": 3.86, "PBEsol": 3.66, "RPBE": 3.38, "optB86b-vdW": 3.44}}, "activation energy with equilibrium vacancies, eV": {"Ru-rich": {"r²SCAN": 4.76, "PBEsol": 4.83, "RPBE": 4.31, "optB86b-vdW": 4.47}, "Ti-rich": {"r²SCAN": 6.46, "PBEsol": 6.34, "RPBE": 5.79, "optB86b-vdW": 6.0}}, "binding energy of the lowest pair, eV": {"r²SCAN": 0.07, "PBEsol": 0.09, "RPBE": 0.07, "optB86b-vdW": 0.05}, "activation energy at a fixed concentration of vacancies, eV": {"r²SCAN": 2.6, "PBEsol": 2.68, "RPBE": 2.41, "optB86b-vdW": 2.56}, "r²SCAN binding energy of a pair 5.31 Å apart, eV": 0.07, "the path's highest hop that moves the guest": {"in which": "the guest moves 2.96 Å", "its top over the lowest pair, eV": {"r²SCAN": 2.55, "PBEsol": 2.76, "RPBE": 2.43, "optB86b-vdW": 2.58}}, "directions": "That barrier is for travel in all three dimensions.", "agreement": "r²SCAN, PBEsol, RPBE and optB86b-vdW put the migration barrier from 2.48 to 2.76 eV, a spread of 10% of r²SCAN's value."}, "rates": {"about": "Each is log₁₀ of a rate in s⁻¹, as ν exp(−E/kT) with that functional's energy. ν is 5.7 THz, the frequency in a sine-shaped well of the limiting hop's r²SCAN height, length and mass. That leaves out the entropy and the number of equivalent hops, which can add two or more decades, and an error of 0.1 eV is 0.75 decades at 400 °C.", "one pair's passages over the highest saddle": {"100 °C": {"r²SCAN": -23.3, "PBEsol": -24.5, "RPBE": -20.7, "optB86b-vdW": -22.6}, "400 °C": {"r²SCAN": -7.2, "PBEsol": -7.9, "RPBE": -5.8, "optB86b-vdW": -6.8}, "800 °C": {"r²SCAN": 0.2, "PBEsol": -0.2, "RPBE": 1.1, "optB86b-vdW": 0.5}}}, "the lowest form, in r²SCAN": {"form": "The guest is on a site of Ti, 0.03 Å from its centre. Empty site: Ti (5.3 Å from the guest).", "guest's nearest atoms' distances, Å": {"Ru": [2.6, 2.65, 2.65, 2.65, 2.66, 2.66, 2.66, 2.68], "Ti": [3.02, 3.02, 3.02, 3.05, 3.05, 3.05]}, "guest's Bader charge, e": 0.77, "guest's Bader volume, Å³": 10.6, "guest's moment, μB": 2.32, "relaxation volume, Å³": -8.4, "atoms around the guest (x y z from it, Å)": "Ru 1.50 -1.50 1.50; Ru 1.52 1.55 1.52; Ru 1.52 -1.52 -1.55; Ru -1.55 -1.52 1.52; Ru 1.52 1.55 -1.55; Ru -1.55 -1.52 -1.55; Ru -1.55 1.55 1.52; Ru -1.55 1.55 -1.55; Ti -0.01 -3.02 0.00; Ti 3.02 0.00 0.00; Ti -0.01 0.01 3.02; Ti -0.02 0.02 -3.05; Ti -0.02 3.05 -0.02; Ti -3.05 0.02 -0.02"}, "the highest saddle, in r²SCAN": {"on a hop in which": "an atom of Ti moves 2.87 Å", "that atom's nearest atoms' distances, Å": {"Ru": [2.35, 2.35, 2.37, 2.37]}, "guest's nearest atoms' distances, Å": {"Ru": [2.63, 2.63, 2.65, 2.65, 2.68, 2.68, 2.69, 2.69], "Ti": [3.0, 3.04, 3.06, 3.06, 3.06, 3.38]}, "guest's Bader charge, e": 0.77, "guest's Bader volume, Å³": 10.9, "guest's moment, μB": 2.5, "relaxation volume, Å³": -2.9, "atoms around the guest (x y z from it, Å)": "Ru 1.49 1.54 -1.51; Ru 1.49 -1.54 -1.51; Ru 1.37 1.68 1.52; Ru 1.37 -1.68 1.52; Ru -1.58 -1.53 -1.53; Ru -1.58 1.53 -1.53; Ru -1.59 -1.53 1.54; Ru -1.59 1.53 1.54; Ti -0.02 0.00 -3.00; Ti 0.03 0.00 3.04; Ti -3.06 0.00 0.00; Ti -0.05 -3.06 -0.02; Ti -0.05 3.06 -0.02; Ti 3.01 0.00 1.53"}, "path": {"about": "Energies here are r²SCAN's with the quicker settings, over form A, which is the lowest with the final ones. These hops can be repeated without end, and each round advances the guest by 1.77 Å along [1 -1 -1] on average.", "forms": {"A": {"energy, eV": 0.0, "form": "The guest is on a site of Ti, 0.03 Å from its centre. Empty site: Ti (5.3 Å from the guest)."}, "B": {"energy, eV": 0.03, "form": "The guest is on a site of Ti, 0.02 Å from its centre. Empty site: Ti (4.3 Å from the guest)."}, "C": {"energy, eV": 0.03, "form": "The guest is on a site of Ti, 0.05 Å from its centre. Empty site: Ti (3.0 Å from the guest)."}}, "hops": [{"from": "A", "to": "B", "in which": "an atom of Ti moves 2.88 Å", "top, eV": 2.59}, {"from": "B", "to": "C", "in which": "an atom of Ti moves 2.87 Å", "top, eV": 2.66}, {"from": "C", "to": "C", "in which": "the guest moves 2.96 Å", "top, eV": 2.6}, {"from": "C", "to": "B", "in which": "an atom of Ti moves 2.87 Å", "top, eV": 2.66}, {"from": "B", "to": "A", "in which": "an atom of Ti moves 2.88 Å", "top, eV": 2.59}]}, "notes_on_the_results": {"doubts": ["A host atom's hop limits the path, and atoms can take wrong sites well under its top. Cycles with two host atoms on wrong sites weren't tried, so the barrier is an upper bound."]}, "run_times": ["r²SCAN relaxation of the perfect supercell, in our DFT code (108 atoms): 68 s on 16 vCPUs (AMD EPYC).", "r²SCAN single points at the full cutoff, on the fine mesh with a search for lower electronic states, and on the coarse mesh, in our DFT code, 2 runs (107 to 108 atoms): 688 to 954 s each on 32 vCPUs (AMD EPYC).", "single points in PBEsol, RPBE, optB86b-vdW, in our DFT code, 2 runs (107 to 108 atoms): 341 to 357 s each on 8 vCPUs (AMD EPYC, Intel Xeon).", "relaxations of a reference crystal or molecule in each functional, in our DFT code, 8 runs (2 atoms): 7 to 24 s each on 8 vCPUs (AMD EPYC).", "a search for forms and paths with the learned potential PET-OMat-S 1.0, which only proposes structures (107 atoms): 604 s on 8 vCPUs (AMD EPYC).", "a stretch of the search for the lowest path, which is many r²SCAN relaxations and elastic bands, in our DFT code (107 atoms): 331 s on one H100.", "r²SCAN single points at the full cutoff, on the fine mesh with a search for lower electronic states, and on the coarse mesh, in our DFT code, 6 runs (107 to 108 atoms): 38 to 54 s each on one H100.", "single points in PBEsol, RPBE, optB86b-vdW, in our DFT code, 2 runs (107 to 108 atoms): 31 to 131 s each on one H100.", "a search for single sites' forms with the learned potential PET-OMat-S 1.0, which only proposes structures, 2 runs (107 to 108 atoms): 50 to 243 s each on 4 vCPUs (AMD EPYC).", "r²SCAN relaxations of one site, in our DFT code, 2 runs (107 to 108 atoms): 157 to 437 s each on 8 vCPUs (AMD EPYC, AMD EPYC 9755)."]}